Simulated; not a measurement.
{"formula": "TaVAl", "space_group": "Amm2", "property": "magnetic moments under pressure", "method": {"name": "r²SCAN, from cells of slightly less and more volume with the shape and atoms relaxed, at 0 K", "program": "dft", "known_error": "In our tests of r²SCAN on three strongly magnetic metals, the net moment's fall with pressure was within 12% of the measured one in two of them, but three times too small in YFe₂, and in 29 crystals whose d ln m/d ln V was 1 or more, another meta-GGA found no magnetic order in half, and typically differed by a factor of two in the rest."}, "notes": ["The values leave out spin–orbit coupling."], "caution": "The crystal's structure or ground state is in some doubt; see the notes after the results.", "structure": {"cell": {"a": 8.363, "b": 5.039, "c": 8.748}, "sites": [["Ta", "4c", 0.1875, 0, 0], ["Ta", "4c", 0.3096, 0, 0.332], ["V", "2a", 0, 0, 0.4942], ["V", "2b", 0.5, 0, 0.8378], ["V", "4d", 0, 0.2375, 0.2573], ["Al", "4c", 0.2461, 0, 0.6707], ["Al", "4e", 0.5, 0.2447, 0.0828]], "relaxed_in": "r²SCAN", "starting_structure": "a guess, made by putting other elements into another crystal's structure, and relaxing or resizing it with learned potentials"}, "values": {"log_moment_slope_with_log_volume": 7.3, "hydrostatic_bulk_modulus_GPa": 173}, "ground_state": {"method": "r²SCAN", "program": "dft", "energy_above_hull_meV_per_atom": 61, "magnetic_order": "antiferromagnetic"}, "notes_on_the_results": {"notes": ["With 2% less and more volume (steps of 0.02 in ln V), and the shape and atoms relaxed, in the same magnetic order, the pressure changes by +3.60 and −3.31 GPa, which is a bulk modulus of 173 GPa. Each 1% of volume changes a by 0.30%, b by 0.38% and c by 0.33%.", "The integral of the spin density's size, which is 0.20 μB per atom, changes by −15.49% when squeezed and by +13.71% when stretched, so d ln m/d ln V is 7.30.", "The remaining notes are on the crystal's structure and ground state.", "Only some starts reach its moments, and DFT often gives such a metal moments that the real one lacks, so this one's may not be real."]}, "run_times": {"this_property": ["r²SCAN relaxation in a fixed cell, 6 runs (24 atoms, 240 k-points, spin-polarised): from 1.8 min (3 steps) to 5.2 min (5 steps) on 16 vCPUs, summing to 22 min."]}}